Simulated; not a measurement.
{"material": "amorphous SiO₂/largely crystalline HfO₂ with an oxide layer of 75% Gd and 25% B", "family": "dipole layers between amorphous silica and largely crystalline hafnia", "design": {"dopant": "B", "codopant": "Gd", "share": 75}, "added_cations_1e14_per_cm2": {"B": 1.81, "Gd": 5.44}, "method": "Learned potentials made this structure. NEP89 quenched the two films, and PET-MAD relaxed them, and then, with every mass set to 25 u, melted the middle of the stack at 5000 K, held it at 3200 K for 4.5 ps, cooled it to 1400 K in 9 ps and then to 100 K, and relaxed it. r²SCAN in VASP at 420 eV (PAW, Γ point, dipole correction) then relaxed it for up to 12 steps, towards 0.12 eV/Å. Atoms tagged 0 stayed where the potentials put them, and those tagged 2 moved as one body. A threshold shift is the vacuum step of a blank, which is the same stack with a layer of HfO₂, less this stack's. The learned potential is poor for open 4f shells, so it melted Y in place of Gd, and only the DFT relaxation tells the two apart. There Gd is trivalent, with its 4f electrons held in the core, so their levels are left out of the gap. Our DFT code has no PAW file of Eu, Gd or Yb with 4f in the core, so VASP calculated these cells. The undoped ones are our DFT code's.", "check_against_measurements": "This method missed its check: for six elements, differences between mean shifts were 0.32 V off, where 0.25 was allowed and predicting no change gives 0.44. That supports a large change's direction, and not its size. The other quantities are unchecked. No measured shift was compared for B. Measured with Gd alone, in other stacks: about −0.35 V from a cap of unknown dose, though +0.11 V without the gate's silicon overlayer (Caraveo-Frescas et al., Applied Physics Letters, 2012).", "limits": "There is no silicon channel, gate metal or fixed charge, and the layer was put at the interface by hand. The potentials have no explicit long-range electrostatics. PET-MAD's energies favour large dipoles more than r²SCAN's do, so it probably exaggerates differences between layers. The slab's free faces can set its gap. The melt's height is fixed by an assumed volume for each oxide, which the added thickness mostly repeats.", "note": "This is one small glass. Its step scatters from glass to glass by 0.6 to 1.2 V, depending on the layer, so only the mean of many is a prediction. A state's shares are of its weight inside VASP's PAW spheres, and another division would give other shares.", "zero_of_the_shifts": "The blank only adds HfO₂ to HfO₂, which should shift nothing, yet its vacuum step lies 0.26 ± 0.05 V from that of the stack with no layer, for an unknown cause. So the zero of these shifts is unsure by about that much, and those from the blank were mostly more negative than the measured ones.", "threshold_shift_of_all_cells_V": {"mean": -0.361, "standard_error": 0.087, "cells": 128, "mean_from_the_stack_with_no_layer": -0.096}, "r2SCAN": {"vacuum_step_hafnia_less_silica_eV": -0.427, "slab_gap_eV": 3.738, "highest_filled_state_shares": {"O": 0.92, "Si": 0.0, "Hf": 0.06, "Gd": 0.0, "B": 0.01}, "lowest_empty_state_shares": {"O": 0.45, "Si": 0.31, "Hf": 0.02, "Gd": 0.21, "B": 0.0}, "threshold_shift_V": -0.863, "largest_force_left_eV_per_angstrom": 0.383, "dopants": {"B": {"effective_coordination_number": 2.91, "oxygen_bond_angstrom": 1.378, "share_of_its_oxygens_on_Si": 0.0, "share_of_its_oxygens_on_Hf": 0.5}, "Gd": {"effective_coordination_number": 4.88, "oxygen_bond_angstrom": 2.287, "share_of_its_oxygens_on_Si": 0.52, "share_of_its_oxygens_on_Hf": 0.45}}, "Si_O_Si_bridges": 43, "oxygens_on_one_Si": 10, "O_O_bonds": 0}, "structure_from_the_learned_potentials": {"cell_angstrom": [10.5, 10.5, 29.0], "elements": "O Si O Si O O O Si Si Si Si O O O O O O O Si O O O O O O O O Si Si O O O Si Si Si Si O O O O O Si O Si Si O O Si O O O Si Si Si O O Si O O O O O O O O O O Si Si O O Si O O O Hf Hf O O O O Hf Hf O O Hf O O O Hf Hf O Hf O O O O O O Hf Hf Hf O Hf Hf O O O O O O O O O Hf Hf Hf O O O O Hf Hf O O O Hf O O Hf O Hf Hf O Hf O O O O Hf O O O O O O O O O Gd O O Gd B B Gd Gd O O O Gd Gd O O", "tags": "00011100100010000111001100100010110000110000111000011111110011111011111012211122112222122111112111222211121111111112222122222211112121212212222211111111111111111111", "positions_angstrom": [[5.39, 8.342, 5.719], [2.246, 3.444, 5.803], [2.34, 6.485, 7.787], [3.583, 8.962, 10.629], [9.178, 5.266, 10.587], [6.482, 8.963, 12.991], [1.194, 2.421, 5.086], [0.856, 8.887, 6.302], [8.923, 4.086, 9.452], [4.861, 2.137, 6.418], [2.404, 6.354, 6.158], [0.125, 1.775, 7.411], [9.472, 9.639, 10.233], [1.341, 10.381, 5.864], [5.27, 7.155, 8.035], [6.27, 3.005, 6.43], [5.158, 4.375, 8.278], [3.346, 3.781, 10.012], [1.9, 0.743, 10.846], [6.126, 4.432, 15.87], [3.773, 2.955, 5.511], [7.704, 4.504, 8.313], [8.997, 9.668, 12.857], [4.055, 5.924, 11.536], [3.962, 6.274, 5.789], [1.108, 8.76, 7.899], [2.508, 7.929, 10.001], [6.443, 4.4, 7.282], [5.823, 9.786, 6.333], [7.312, 9.922, 5.744], [7.181, 0.382, 9.886], [1.628, 7.661, 5.563], [7.263, 4.984, 14.796], [7.063, 1.768, 10.697], [0.986, 2.712, 8.391], [5.941, 8.342, 8.89], [6.418, 5.698, 6.29], [5.719, 9.681, 7.962], [3.106, 10.435, 10.127], [10.116, 7.539, 11.758], [4.353, 1.982, 7.969], [0.433, 1.247, 5.907], [5.031, 0.62, 5.859], [8.786, 10.09, 6.297], [10.02, 9.202, 11.652], [5.09, 8.532, 10.235], [3.614, 8.951, 12.22], [1.553, 7.498, 8.801], [9.752, 8.802, 6.034], [9.444, 0.815, 5.445], [1.853, 4.984, 5.468], [2.902, 4.876, 11.214], [10.472, 6.264, 10.705], [2.682, 2.649, 13.33], [0.929, 10.059, 11.642], [2.424, 1.364, 12.25], [7.393, 10.248, 13.153], [5.679, 2.519, 10.263], [0.121, 3.906, 9.038], [8.699, 10.322, 7.912], [7.509, 8.301, 9.238], [8.694, 5.622, 15.249], [2.484, 4.001, 12.487], [0.114, 6.952, 9.263], [1.336, 1.745, 9.714], [2.088, 3.343, 7.402], [1.406, 5.583, 10.967], [8.194, 9.786, 9.304], [4.596, 3.134, 9.168], [8.309, 2.778, 10.26], [7.116, 1.17, 12.261], [5.295, 6.881, 6.433], [3.198, 4.892, 17.656], [7.858, 0.543, 23.91], [7.53, 9.293, 22.097], [3.688, 0.55, 17.097], [0.34, 0.878, 18.463], [2.274, 2.128, 18.193], [10.299, 0.548, 23.86], [5.001, 9.299, 21.901], [10.355, 2.956, 18.856], [9.603, 7.389, 18.052], [1.168, 4.043, 22.386], [2.607, 4.042, 23.912], [5.048, 7.548, 23.859], [9.004, 5.793, 23.486], [1.421, 2.622, 14.333], [7.858, 4.043, 23.914], [2.281, 2.293, 22.098], [7.348, 2.146, 19.386], [8.684, 9.451, 20.167], [4.958, 2.811, 19.176], [7.941, 10.311, 16.741], [6.347, 7.672, 20.307], [2.608, 0.542, 23.912], [6.611, 0.354, 20.296], [3.405, 0.059, 15.274], [7.616, 9.196, 18.463], [7.53, 2.294, 22.099], [3.752, 5.792, 23.487], [3.753, 9.291, 23.486], [6.418, 4.044, 22.387], [2.203, 4.061, 20.102], [7.292, 5.943, 19.656], [5.512, 9.351, 19.277], [2.28, 9.293, 22.098], [7.096, 4.008, 20.322], [3.86, 8.149, 19.248], [9.041, 0.914, 19.653], [1.48, 0.64, 20.303], [5.458, 5.583, 18.842], [6.972, 1.292, 17.607], [8.206, 3.408, 17.959], [1.649, 7.475, 20.342], [3.253, 2.134, 20.002], [1.167, 0.543, 22.387], [9.004, 2.294, 23.488], [10.299, 4.048, 23.856], [10.253, 2.3, 21.902], [8.93, 7.405, 19.99], [7.859, 7.543, 23.911], [1.168, 7.543, 22.384], [9.003, 9.293, 23.486], [2.608, 7.542, 23.91], [10.252, 9.302, 21.9], [10.251, 5.802, 21.901], [2.192, 9.248, 19.629], [2.832, 7.312, 14.156], [9.659, 0.717, 16.883], [4.976, 4.073, 17.547], [2.28, 5.792, 22.097], [1.383, 4.261, 18.192], [6.417, 7.543, 22.386], [3.904, 0.23, 19.55], [6.417, 0.542, 22.385], [1.944, 10.079, 17.782], [7.53, 5.792, 22.1], [10.299, 7.548, 23.857], [0.581, 6.062, 18.073], [3.753, 2.292, 23.488], [5.003, 2.299, 21.903], [5.048, 4.047, 23.859], [5.049, 0.545, 23.858], [5.001, 5.802, 21.902], [4.597, 2.304, 16.557], [7.356, 0.3, 14.717], [10.416, 9.296, 19.013], [10.33, 3.754, 16.736], [9.006, 8.433, 16.288], [10.227, 4.024, 14.625], [6.589, 6.127, 13.868], [8.107, 6.152, 17.923], [3.523, 6.115, 19.961], [9.51, 3.368, 17.804], [1.481, 7.146, 14.223], [2.325, 9.746, 13.749], [5.979, 2.274, 14.848], [7.805, 3.556, 14.167], [4.217, 2.513, 13.749], [5.215, 9.793, 17.368], [9.177, 7.513, 14.368], [4.864, 7.225, 13.046], [0.663, 6.033, 14.28], [0.719, 8.357, 14.202]]}, "structure_after_r2SCAN": {"cell_angstrom": [10.5, 10.5, 29.0], "elements": "O Si O Si O O O Si Si Si Si O O O O O O O Si O O O O O O O O Si Si O O O Si Si Si Si O O O O O Si O Si Si O O Si O O O Si Si Si O O Si O O O O O O O O O O Si Si O O Si O O O Hf Hf O O O O Hf Hf O O Hf O O O Hf Hf O Hf O O O O O O Hf Hf Hf O Hf Hf O O O O O O O O O Hf Hf Hf O O O O Hf Hf O O O Hf O O Hf O Hf Hf O Hf O O O O Hf O O O O O O O O O Gd O O Gd B B Gd Gd O O O Gd Gd O O", "tags": "00011100100010000111001100100010110000110000111000011111110011111011111012211122112222122111112111222211121111111112222122222211112121212212222211111111111111111111", "positions_angstrom": [[5.39, 8.342, 5.719], [2.246, 3.444, 5.803], [2.34, 6.485, 7.787], [3.584, 8.897, 10.644], [9.19, 5.283, 10.584], [6.617, 9.091, 12.83], [1.194, 2.421, 5.086], [0.856, 8.887, 6.302], [8.937, 4.106, 9.446], [4.861, 2.137, 6.418], [2.404, 6.354, 6.158], [0.125, 1.775, 7.411], [9.592, 9.543, 10.137], [1.341, 10.381, 5.864], [5.27, 7.155, 8.035], [6.27, 3.005, 6.43], [5.158, 4.375, 8.278], [3.405, 3.767, 10.08], [2.063, 0.71, 10.695], [6.68, 4.479, 15.511], [3.773, 2.955, 5.511], [7.704, 4.504, 8.313], [9.204, 9.686, 12.76], [4.062, 5.884, 11.649], [3.962, 6.274, 5.789], [1.108, 8.76, 7.899], [2.48, 7.86, 10.044], [6.443, 4.4, 7.282], [5.823, 9.786, 6.333], [7.312, 9.922, 5.744], [7.276, 0.345, 9.934], [1.628, 7.661, 5.563], [7.768, 5.009, 14.39], [7.139, 1.771, 10.673], [0.986, 2.712, 8.391], [5.941, 8.342, 8.89], [6.418, 5.698, 6.29], [5.719, 9.681, 7.962], [3.144, 10.299, 9.917], [10.3, 7.563, 11.727], [4.353, 1.982, 7.969], [0.433, 1.247, 5.907], [5.031, 0.62, 5.859], [8.786, 10.09, 6.297], [10.207, 9.226, 11.561], [5.092, 8.445, 10.246], [3.618, 9.011, 12.226], [1.553, 7.498, 8.801], [9.752, 8.802, 6.034], [9.444, 0.815, 5.445], [1.853, 4.984, 5.468], [2.914, 4.866, 11.27], [10.512, 6.245, 10.696], [3.053, 2.556, 13.111], [1.038, 10.179, 11.555], [2.832, 1.372, 11.948], [7.627, 10.263, 13.076], [5.748, 2.491, 10.214], [0.121, 3.906, 9.038], [8.699, 10.322, 7.912], [7.515, 8.292, 9.219], [9.24, 5.49, 14.908], [2.385, 3.915, 12.514], [0.131, 6.894, 9.233], [1.422, 1.757, 9.656], [2.088, 3.343, 7.402], [1.412, 5.511, 10.977], [8.254, 9.746, 9.308], [4.622, 3.127, 9.184], [8.369, 2.771, 10.216], [7.269, 1.221, 12.244], [5.295, 6.881, 6.433], [3.932, 5.004, 17.401], [8.616, 0.69, 23.586], [8.287, 9.44, 21.773], [4.447, 0.644, 16.845], [1.047, 1.014, 18.134], [2.981, 2.245, 17.903], [11.056, 0.695, 23.535], [5.759, 9.446, 21.576], [11.092, 3.077, 18.516], [10.38, 7.523, 17.846], [1.925, 4.19, 22.062], [3.365, 4.188, 23.588], [5.806, 7.694, 23.535], [9.761, 5.94, 23.162], [1.966, 2.106, 14.214], [8.615, 4.19, 23.59], [3.038, 2.44, 21.774], [8.108, 2.299, 19.112], [9.449, 9.621, 19.899], [5.653, 2.958, 18.892], [8.542, 10.42, 16.548], [7.023, 7.778, 19.997], [3.366, 0.689, 23.588], [7.347, 0.521, 20.005], [4.271, 0.15, 14.986], [8.308, 9.348, 18.26], [8.288, 2.441, 21.774], [4.51, 5.939, 23.163], [4.511, 9.438, 23.161], [7.175, 4.191, 22.063], [2.892, 4.18, 19.805], [8.028, 6.085, 19.349], [6.245, 9.491, 19.029], [3.038, 9.44, 21.773], [7.837, 4.164, 20.006], [4.577, 8.321, 18.902], [9.784, 1.057, 19.346], [2.206, 0.777, 19.978], [6.246, 5.707, 18.474], [7.669, 1.456, 17.376], [8.938, 3.542, 17.642], [2.37, 7.647, 20.03], [3.947, 2.272, 19.696], [1.924, 0.69, 22.062], [9.761, 2.44, 23.163], [11.056, 4.195, 23.532], [11.01, 2.447, 21.578], [9.635, 7.582, 19.726], [8.616, 7.69, 23.587], [1.925, 7.69, 22.06], [9.761, 9.44, 23.162], [3.365, 7.688, 23.586], [11.009, 9.449, 21.576], [11.009, 5.949, 21.576], [2.914, 9.396, 19.306], [3.364, 7.243, 14.294], [10.318, 0.788, 16.597], [5.688, 4.174, 17.265], [3.038, 5.938, 21.773], [2.114, 4.381, 17.897], [7.175, 7.69, 22.062], [4.626, 0.375, 19.223], [7.174, 0.689, 22.061], [2.667, 10.219, 17.433], [8.288, 5.939, 21.776], [11.056, 7.695, 23.532], [1.335, 6.181, 17.807], [4.51, 2.439, 23.164], [5.76, 2.446, 21.579], [5.805, 4.194, 23.534], [5.806, 0.691, 23.534], [5.759, 5.948, 21.578], [5.198, 2.426, 16.286], [7.748, 0.312, 14.609], [11.157, 9.444, 18.715], [11.086, 3.873, 16.393], [9.641, 8.532, 16.127], [10.864, 4.057, 14.267], [7.144, 6.287, 13.614], [8.935, 6.253, 17.667], [4.283, 6.264, 19.619], [10.24, 3.498, 17.466], [2.027, 7.204, 14.178], [2.587, 10.17, 13.862], [6.395, 2.331, 14.461], [8.176, 3.6, 13.655], [4.605, 2.71, 13.332], [6.01, 9.931, 17.109], [9.693, 7.502, 14.252], [5.146, 7.314, 13.012], [1.168, 6.099, 14.142], [1.274, 8.41, 14.087]]}, "run_times": ["melt and quench of 2 cells with the learned potential PET-MAD, 64 runs (164 atoms): 2,567 to 9,556 s each on 4 vCPUs (AMD EPYC, Intel Xeon).", "r²SCAN relaxation in VASP, 128 runs (164 atoms): 756 to 5,720 s each on 16 vCPUs (AMD EPYC, Intel Xeon).", "HSE06 single point in VASP, 4 runs (164 atoms): 1,456 to 2,248 s each on 16 vCPUs (AMD EPYC, Intel Xeon)."]}